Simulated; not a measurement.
{"formula": "Cr2MoO6", "space_group": "P4_2/mnm", "property": "refractive index and optical absorption", "method": {"name": "r²SCAN+U by independent particles, moved to HSE06's gap, without excitons, local fields, phonons or spin–orbit coupling", "program": "dft", "known_error": "We have no test on magnets, and in our tests on 54 other crystals with direct gaps over 1.2 eV, it missed the refractive index measured below the gap by 3% on average."}, "notes": ["In a magnet one shift for all transitions is crude, and those within an ion's own shell, which colour many such crystals, are missing.", "The onsets share the error of HSE06's gap. In our tests on 44 magnetic insulators of 3d metals, HSE06 missed the measured gap, mostly an edge of absorption, by 0.7 eV on average, and was usually too wide.", "Coordinates of k are in the reciprocal axes of the conventional cell.", "The remaining notes are on the crystal's structure and ground state.", "In our tests on oxides, the gap in r²SCAN with a U missed measured ones by 0.5 eV on average, and was about as often too wide as too narrow.", "r²SCAN+U can choose the wrong magnetic order, or give one to a crystal that really has none."], "values": {"refractive_index_at_long_wavelengths": 2.64, "electronic_permittivity": 6.97, "refractive_index_at_589_nm": 2.96, "refractive_index_at_589_nm_by_polarisation": {"across c": 2.92, "along c": 3.03}, "birefringence_at_long_wavelengths": 0.122, "birefringence_at_589_nm": 0.105, "abbe_number": null, "onset_of_direct_absorption_at_1_per_μm_eV": 2.35, "onset_above_band_gap_eV": 0.25, "onset_of_direct_absorption_at_10_per_μm_eV": 2.59, "direct_absorption_at_589_nm_per_μm": 0, "efficiency_of_an_ideal_solar_cell_0.5_μm_thick_by_direct_absorption_percent": 12.3}, "structure": {"cell": {"a": 4.582, "c": 8.852}, "sites": [["Cr", "4e", 0, 0, 0.3351], ["Mo", "2a", 0, 0, 0], ["O", "4f", 0.3001, 0.3001, 0], ["O", "8j", 0.3045, 0.3045, 0.3397]], "relaxed_in": "r²SCAN+U (U = 1 eV on Cr and 2.7 eV on Mo)", "starting_structure": "a guess, made by putting other elements into another crystal's structure, and relaxing or resizing it with learned potentials"}, "ground_state": {"method": "r²SCAN+U", "program": "dft", "energy_above_hull_meV_per_atom": 12, "magnetic_order": "antiferromagnetic"}, "notes_on_the_results": {"notes": ["Every transition is moved up by 0.95 eV, which makes the least direct gap 2.32 eV, as in HSE06. The band gap in HSE06 is 2.10 eV, and without phonons nothing is absorbed between the two.", "The transition across r²SCAN+U's least direct gap, at a point near k = (0.25, 0.25, 0), is forbidden or nearly so: its Kane energy 2|p|²/m is under 0.01 eV. No transition at that point up to 3.0 eV higher has a mean Kane energy of 1 eV.", "The polarisations' onsets lie close together: their spread, from where one reaches 1 per μm to where all do, is 0.02 eV.", "Up to 9 eV, the mean ε₂, smoothed, has peaks of 8.0 at 3.4 eV, 7.8 at 4.7 eV and 6.5 at 7.6 eV.", "The mean index rises by 0.6788 from 656 to 486 nm, for an Abbe number of 2.9, which doesn't count, since the crystal absorbs at or near those wavelengths.", "Sunlight (AM1.5G) offers 12.4 mA/cm² above the band gap of 2.10 eV, of which a film 500 nm thick on a mirror, with no reflection at its front, absorbs 7.5 by direct transitions. With only the radiative loss of a perfect absorber with that gap, a film's efficiency would be 12.3%."]}, "run_times": {"this_property": ["HSE06 single point with band energies (18 atoms, 75 k-points, bands at 10 k-points, spin-polarised): 69 s on 16 vCPUs (AMD EPYC).", "r²SCAN+U single point with independent-particle optics, 2 runs (18 atoms, 192 k-points, spin-polarised): 82 s (1 k-point for the optics, 53 empty bands) and 23 min (75 empty bands) on 4 vCPUs (AMD EPYC).", "Together these used 1.9 vCPU-hours."]}}